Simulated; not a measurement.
{"formula": "Ba2MnTe3", "space_group": "Pnma", "property": "lattice thermal conductivity", "of": {"temperature_K": 600}, "method": {"name": "the phonons' Boltzmann equation with three-phonon, four-phonon and isotope scattering but none by spins, and wave-like tunnelling between branches, on forces from r²SCAN+rVV10", "program": "The DFT code, phono3py 4.13 and FourPhonon 1.3, with our own scripts for the force constants", "known_error": "In our tests near 300 K, some in PBEsol, crystals that were too anharmonic for this method or had imaginary modes came out at 0.3 to 4 times the measured value."}, "notes": ["An element's sites are numbered in the order in which the structure lists them.", "Wavevectors q are in the reciprocal axes of the conventional cell.", "The values leave out spin–orbit coupling.", "The remaining notes are on the crystal's structure and ground state.", "Without a U, the gap in r²SCAN+rVV10 of a compound with moments on an open d shell can be several times too narrow.", "With spin–orbit coupling a gap in r²SCAN+rVV10 is usually too narrow, so it needn't be nearer the real one than the gap without.", "r²SCAN+rVV10 can choose the wrong magnetic order, or give one to a crystal that really has none."], "caution": "Some of these results are doubtful; see the notes after them.", "values": {"conductivity_W_per_m_K": null}, "structure": {"cell": {"a": 9.706, "b": 4.737, "c": 18.956}, "sites": [["Ba", "4c", 0.0805, 0.25, 0.2121], ["Ba", "4c", 0.2481, 0.25, 0.9583], ["Mn", "4c", 0.1309, 0.25, 0.6354], ["Te", "4c", -0.0001, 0.25, 0.3993], ["Te", "4c", 0.186, 0.25, 0.7757], ["Te", "4c", 0.3802, 0.25, 0.5714]], "relaxed_in": "r²SCAN+rVV10", "starting_structure": "a measured one from the Crystallography Open Database"}, "ground_state": {"method": "r²SCAN+rVV10", "program": "dft", "energy_above_hull_meV_per_atom": 0, "magnetic_order": "antiferromagnetic"}, "notes_on_the_results": {"notes": ["The conductivity isn't settled, since in displacements as large as thermal motion's at 600 K the cubic forces are 31.6% of the harmonic ones, and we trust force constants of the lattice at rest only up to 30%. Its phonons' widths are on average 3.4% of their frequencies. The fitted force constants give no imaginary phonon.", "The solution itself came to 0.75 W/(m K), as a mean over directions. That and the figures below may be far off, and count as no values. In our tests, crystals that were too anharmonic mostly came out at 0.4 to 0.9 times their measured conductivities, but CuI at 4 times. The force constants were fitted to the forces in 30 randomly displaced supercells, with Born charges found by perturbation theory with PBEsol+U, on the crystal as relaxed in that, with a U of 3.9 eV on Mn.", "By direction, the solution came to 0.65 W/(m K) along a, 0.97 along b and 0.63 along c.", "The forces are those of the antiferromagnetic state that was calculated, at 0 K. Its spins then have less symmetry than the crystal, so the fit averages the force constants over their domains, and misses the harmonic forces by 0.3%. Heat that the spins carry is left out, and so is their scattering of phonons. That scattering would lower the lattice's part, above all where the spins are disordered. In our test at 300 K, MnF₂, MnO and MnTe, and NiO and Fe₂O₃ with a U, came out at 0.7 to 1.4 times their measured conductivities, but Cr₂O₃ at 3.4 times.", "The heat capacity is 1.13 MJ/(m³ K). In displacements as large as classical thermal motion's, the cubic forces are 32% of the harmonic ones. The strongest bonds set that figure, which says little of a loosely held atom. Over all the modes, most of which carry little heat, the phonons' widths are on average 3.4% of their frequencies, and would be 2.1% without four-phonon scattering. Four-phonon collisions make 14% of the scattering of those that carry the heat.", "Half of the heat is carried by phonons below 31 cm⁻¹, and nine tenths below 75, in a spectrum that reaches 199 and whose widest gap runs from 134 to 170. Half is carried by free paths of over 11 nm, in modes that hold 1.5% of the heat capacity. Half is carried by phonons that are faster than 1.5 km/s, and half by those that live longer than 6.9 ps. These medians follow whichever modes still carry the heat, so more scattering can raise them.", "By frequency, 26% of the heat is carried below 20 cm⁻¹, and from there, in steps of 10 cm⁻¹, the shares are 21, 16, 12, 8, 5, 4, 2 and 2%, with 3% above 100. By branch, counted from the lowest at each wavevector, the first 6 carry 19, 15, 14, 4, 12 and 3%, and the other 66 together 32%.", "These are the 8 modes with the largest shares of the heat on this mesh of 273 wavevectors, each with its number of equivalent wavevectors, its frequency, speed and lifetime, and their joint share: branch 3 at q = (0, 1/13, 0), ×2, 18 cm⁻¹, 3.2 km/s, 29 ps, 3.3%; branch 5 at q = (1/7, 1/13, 1/3), ×8, 30 cm⁻¹, 2.9 km/s, 7.9 ps, 2.4%; branch 5 at q = (1/7, 0, 1/3), ×4, 24 cm⁻¹, 3.0 km/s, 12 ps, 2.3%; branch 5 at q = (0, 1/13, 1/3), ×4, 26 cm⁻¹, 3.1 km/s, 10.0 ps, 1.9%; branch 3 at q = (1/7, 0, 0), ×2, 14 cm⁻¹, 2.9 km/s, 23 ps, 1.9%; branch 3 at q = (1/7, 1/13, 0), ×4, 25 cm⁻¹, 3.2 km/s, 9.6 ps, 1.8%; branch 1 at q = (1/7, 1/13, 0), ×4, 11 cm⁻¹, 1.5 km/s, 40 ps, 1.8%; branch 3 at q = (0, 0, 1/3), ×2, 19 cm⁻¹, 3.2 km/s, 13 ps, 1.7%. The modes nearest Γ also stand for the longer waves that the mesh misses, so their shares, and those of the lowest frequencies, depend on the mesh.", "It would be 17% higher without four-phonon scattering, 1% higher with one isotope of each element, and 1% lower by relaxation times, which treat every collision as resisting the flow. Tunnelling between modes gives 23% of it, or 0.17 W/(m K), which is left out of the shares of the heat above. Our own correction for the longest sound waves, which phono3py's mesh samples poorly, gives 9% of the conductivity. In grains of 100 nm, whose walls scatter every phonon, it is 0.66 W/(m K), or 88% as much. Of the heat in those grains, tunnelling aside, half is carried below 36 cm⁻¹ and nine tenths below 79, and the lowest three branches carry 43%. With the bulk crystal's tunnelling, the conductivity within such a grain is 0.57 W/(m K) along a, 0.86 along b and 0.55 along c. Tunnelling isn't calculated again for the mean values without four-phonon scattering, with one isotope of each element and in grains, but is held at 0.17 W/(m K).", "By the fitted force constants, the lowest optical mode at Γ is 28 cm⁻¹, moving the atoms mostly along a, with 49% of its kinetic energy on Te (39% on Te2) and 46% on Ba (41% on Ba1); and the lowest mode of the waves that double the cell, at q = (0, 0, 1/2), is 16 cm⁻¹, moving the atoms mostly along b, with 54% of its kinetic energy on Te (18% on Te2 and 18% on Te3) and 39% on Ba (20% on Ba2 and 19% on Ba1). Under 40 cm⁻¹ the fit can be off by tens of cm⁻¹, and can hide a weak instability.", "A separate calculation of its harmonic spectrum, by frozen waves, found no imaginary mode at its own wavevectors.", "The remaining notes are on the crystal's structure and ground state.", "The ground state's band edges weren't searched for again with spin–orbit coupling, so its gap with that may be too wide."]}, "run_times": {"this_property": ["Drawing of randomly displaced supercells: 3 s on 4 vCPUs (Intel Xeon).", "r²SCAN+rVV10 single point, 15 runs (spin-polarised): from 2.1 min (240 atoms, 1 k-point) to 5.1 min (240 atoms, 2 k-points) on 32 vCPUs (AMD EPYC), summing to 50 min.", "r²SCAN+rVV10 single point, 17 runs (spin-polarised): from 1.9 min (192 atoms, 1 k-point) to 6.3 min (144 atoms, 2×2×2 k-mesh) on 16 vCPUs (AMD EPYC), summing to 55 min.", "r²SCAN+rVV10 single point, out of memory, 2 runs (240 atoms, 2×2×2 k-mesh, spin-polarised): 14 s each on 16 vCPUs (AMD EPYC).", "PBEsol+U single point (48 atoms, 8 k-points, spin-polarised): 22 s on 16 vCPUs (AMD EPYC).", "PBEsol+U relaxation, 2 runs (48 atoms, spin-polarised): 59 s (8 k-points, 6 steps) and 77 s (24 k-points, 2 steps) on 16 vCPUs (AMD EPYC).", "PBEsol+U single point with band energies, 2 runs (48 atoms, 24 k-points, spin-polarised): 71 s (bands at 5 k-points) and 3.5 min (bands at 39 k-points) on 16 vCPUs (AMD EPYC).", "PBEsol+U DFPT permittivity and Born charges with their ground state (48 atoms, 18 k-points, 4×4×4 k-mesh for the field's response in a reduced basis, spin-polarised): 32 min on 32 vCPUs (AMD EPYC).", "phono3py and FourPhonon, phonon Boltzmann transport with three-phonon scattering and randomly sampled four-phonon processes, after a fit of force constants to given forces (24 atoms, 273 three-phonon q-points): 4.7 min on 16 vCPUs (Intel Xeon).", "Together these used 62 vCPU-hours."]}}